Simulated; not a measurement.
{"formula": "CuS2", "space_group": "Pnnm", "property": "Bader charges", "method": {"name": "r²SCAN, with Bader's analysis of the density", "program": "our DFT code", "known_error": "In our tests on over 100 crystals, our DFT code's and VASP's mean charges of an element differed by 0.01 e in the median, and by about 0.3 e at most, in perchlorates, where our DFT code's match a calculation with all the electrons."}, "notes": ["A Bader charge is not an oxidation state: in a salt it's usually smaller, and in an alloy it also counts how the atoms share the space.", "Our own script averages the atoms' charges, and gives any maximum of the density on a bond between two like atoms of a non-metal or metalloid to those atoms.", "Electrons between the atoms, as in an electride, count as an atom's unless the density has a maximum there."], "values": {"mean_charges_e": {"Cu": 0.68, "S": -0.34}, "mean_basin_volumes_Å3": {"Cu": 11.0, "S": 19.1}}, "structure": {"cell": {"a": 4.719, "b": 5.79, "c": 3.594}, "sites": [["Cu", "2a", 0, 0, 0], ["S", "4g", 0.1716, 0.3949, 0]], "relaxed_in": "r²SCAN", "starting_structure": "a calculated one from the Materials Project"}, "ground_state": {"method": "r²SCAN", "program": "our DFT code", "energy_above_hull_meV_per_atom": 7, "magnetic_order": "none"}, "run_times": {"this_property": ["Our DFT code, r²SCAN single point with Bader charges (6 atoms, 924 k-points): 23 s on 4 vCPUs (Intel Xeon)."]}}